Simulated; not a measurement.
{"material": "amorphous Zn₂₈Sn₂₇Ga₂₄In₂₁ oxide", "family": "amorphous oxide semiconductors", "design": {"base": "In", "second": "Ga", "second_percent": 24, "third": "Sn", "third_percent": 27, "fourth": "Zn", "fourth_percent": 28}, "nominal_atomic_percent": {"Ga": 9.62, "In": 8.42, "O": 59.92, "Sn": 10.82, "Zn": 11.22}, "method": "One cell of this glass, which learned potentials quenched from the melt and DFT then relaxed. One cell's values scatter about the glass's. Springs kept the hot anions from pairing. So fast a quench leaves more disorder than a real glass has, and the composition may really crystallise or unmix. VASP then calculated the cells in r²SCAN+rVV10 at one k-point, without spin. A cell counts as relaxed if no force is over 0.15 eV/Å. A learned potential proposes how the ions follow a strain or a field, and directions in which it slides are pinned. That can leave one cell's modulus a fifth too high. The moduli are Voigt's averages, an upper bound. Neighbours are counted within 1.32 times the cation's usual distance to its three nearest anions, and their means are over the cations. The mean bond length averages each kind of bond's median. The formation energy is from the elements' crystals and molecules, whose runs had their own cutoff and k-meshes, with no correction. The electrons' responses are plain r²SCAN's. ε∞ is from our DFT code, by perturbation theory on a 3×3×3 mesh, with the cells as VASP had relaxed them. The ions' part of κ is VASP's, with Born charges from a finite field at one k-point. The spectrum is VASP's, of independent electrons on a 3×3×3 mesh, with the empty bands raised by HSE06's shift. Tauc's line is fitted where α is 30,000 to 200,000 per cm, and no gap is given where it ends well below the cells' lowest transitions. The index is at 633 nm, from our DFT code's ε∞, with that spectrum's dispersion.", "check_against_measurements": {"summary": "Against measurements on dense films and bulk glasses of oxides and oxynitrides, this method's mean error, and its root-mean-square error in a change, were: density 1% low and 5% (45 cases); Young's modulus 18% low and 21% (29 cases); index 1% high and 3% (34 cases); dielectric constant κ 3% low and 37% (76 cases); Tauc gap 13% low and 23% (31 cases, and 1 with no value). Over amorphous materials of all sorts, they were 1% high and 2% for 50 bond lengths, and 1% high and 13% for 53 coordination numbers. No formation energy or thermal conductivity was compared. Those cases had ε∞ from VASP's finite field at one k-point, so the index and κ with our DFT code's ε∞ haven't been compared with measurements.", "properties": {"density": {"bar": "met", "least_change_taken_as_resolved": "12%"}, "Young's modulus": {"bar": "missed, with an error in a change of 21% (23% among films), against a bar of 11% and 64% for predicting no change", "least_change_taken_as_resolved": "26%"}, "refractive index": {"bar": "missed, with an error in a change of 4.1% among films, against a bar of 3.5% and 19% for predicting no change", "least_change_taken_as_resolved": "7%"}, "dielectric constant κ": {"bar": "missed, with an error in a change of 37% (45% among films), against a bar of 15% and 90% for predicting no change", "least_change_taken_as_resolved": "57%"}, "mean bond length": {"bar": "missed, with an error in a change of 2.7% among films, against a bar of 2% and 22% for predicting no change", "least_change_taken_as_resolved": "4%"}, "mean coordination number": {"bar": "missed, with an error in a change of 13% (15% among films), against a bar of 10% and 69% for predicting no change", "least_change_taken_as_resolved": "17%"}}}, "atoms_in_the_cell": {"Ga": 9, "In": 9, "O": 60, "Sn": 11, "Zn": 11}, "density_g_per_cm3": 6.247, "youngs_modulus_gpa": 115.24, "mean_coordination": 5.175, "mean_bond_length_angstrom": 2.046, "formation_energy_ev_per_atom": -1.775, "static_dielectric_constant": 15.211, "refractive_index": 2.117, "bulk_modulus_gpa": 108.0, "shear_modulus_gpa": 43.58, "electronic_dielectric_constant": 4.245, "hse06_gap_between_levels_at_gamma_ev": 2.216, "failures": [], "structure_from_the_learned_potential": {"cubic_cell_side_angstrom": 10.745, "positions_angstrom": {"Ga": [[0.396, 7.208, 1.881], [8.381, 6.565, 6.827], [4.621, 7.519, 7.925], [3.518, 0.079, 2.92], [9.034, 5.973, 10.1], [0.412, 7.999, 5.797], [9.492, 5.899, 4.005], [10.597, 3.511, 5.956], [5.52, 2.737, 7.858]], "In": [[8.327, 3.418, 8.683], [2.773, 4.702, 7.422], [7.114, 4.826, 2.164], [7.287, 10.066, 8.616], [4.112, 7.34, 1.921], [5.404, 2.139, 1.046], [7.248, 8.026, 1.576], [1.024, 0.271, 1.09], [4.421, 2.983, 4.54]], "O": [[3.082, 10.605, 5.066], [9.376, 4.189, 10.436], [4.279, 4.714, 5.858], [1.327, 4.898, 9.133], [8.972, 4.417, 2.81], [8.044, 1.692, 4.339], [10.489, 6.961, 10.676], [6.133, 6.634, 2.795], [4.345, 2.051, 6.363], [1.978, 7.366, 5.34], [5.413, 9.076, 8.681], [4.131, 9.091, 3.197], [7.389, 6.117, 0.281], [7.542, 9.946, 2.521], [1.763, 0.707, 3.041], [6.192, 4.101, 4.045], [1.613, 5.069, 0.947], [9.699, 0.562, 1.97], [4.96, 7.545, 5.996], [4.002, 3.531, 8.654], [2.961, 3.859, 3.343], [5.44, 4.243, 1.18], [5.856, 6.227, 8.39], [7.514, 2.212, 1.671], [0.306, 8.571, 7.548], [9.032, 7.349, 2.667], [3.184, 10.573, 1.021], [6.01, 0.381, 0.07], [0.489, 6.106, 3.353], [3.407, 2.526, 0.665], [4.93, 1.341, 3.128], [8.201, 9.373, 10.526], [2.138, 7.486, 1.241], [0.084, 9.076, 1.648], [1.444, 4.392, 5.887], [8.709, 5.637, 8.328], [10.093, 2.871, 7.632], [8.859, 0.253, 7.61], [7.987, 8.446, 7.207], [2.725, 8.594, 9.731], [3.747, 6.52, 3.809], [4.003, 5.966, 0.117], [0.419, 10.273, 9.787], [6.421, 3.361, 9.615], [5.878, 10.16, 5.428], [3.392, 0.312, 8.849], [5.364, 8.418, 0.677], [7.255, 6.573, 5.33], [0.235, 2.73, 1.709], [6.996, 3.444, 7.053], [1.036, 0.499, 7.189], [0.074, 2.254, 4.523], [5.95, 0.878, 8.002], [8.825, 1.466, 9.9], [1.04, 2.006, 9.894], [9.727, 6.96, 5.592], [3.391, 9.131, 7.057], [9.173, 4.518, 5.399], [3.042, 6.599, 8.212], [10.504, 9.609, 4.872]], "Sn": [[9.309, 2.374, 2.918], [10.395, 1.113, 8.596], [3.487, 8.541, 4.991], [4.494, 0.122, 6.81], [4.387, 9.806, 10.335], [8.008, 0.454, 0.778], [5.654, 5.18, 10.021], [2.162, 6.529, 10.134], [5.452, 5.904, 4.754], [0.54, 3.766, 10.707], [1.822, 9.679, 8.292]], "Zn": [[3.352, 4.316, 1.42], [9.456, 9.646, 6.523], [7.616, 3.316, 5.294], [2.089, 5.497, 4.319], [1.529, 2.67, 3.146], [3.021, 2.102, 9.584], [6.726, 8.498, 5.718], [6.634, 0.416, 3.882], [10.084, 8.852, 10.522], [9.533, 9.471, 3.09], [1.08, 0.439, 5.066]]}}, "structure_relaxed_by_dft": {"cubic_cell_side_angstrom": 10.729, "positions_angstrom": {"Ga": [[0.386, 7.202, 1.887], [8.364, 6.542, 6.815], [4.621, 7.504, 7.907], [3.509, 0.084, 2.925], [9.014, 5.966, 10.092], [0.42, 7.985, 5.788], [9.463, 5.888, 4.002], [10.58, 3.508, 5.953], [5.517, 2.73, 7.855]], "In": [[8.319, 3.417, 8.678], [2.77, 4.704, 7.411], [7.097, 4.813, 2.137], [7.281, 10.037, 8.6], [4.109, 7.324, 1.914], [5.38, 2.135, 1.055], [7.242, 8.012, 1.564], [1.026, 0.279, 1.082], [4.415, 2.974, 4.547]], "O": [[3.081, 10.6, 5.056], [9.355, 4.18, 10.444], [4.292, 4.7, 5.868], [1.32, 4.893, 9.117], [8.946, 4.409, 2.81], [8.034, 1.677, 4.332], [10.485, 6.954, 10.652], [6.132, 6.625, 2.786], [4.321, 2.055, 6.377], [1.989, 7.357, 5.316], [5.41, 9.057, 8.672], [4.124, 9.072, 3.189], [7.359, 6.108, 0.269], [7.529, 9.927, 2.516], [1.747, 0.705, 3.038], [6.181, 4.081, 4.025], [1.608, 5.07, 0.952], [9.681, 0.572, 1.947], [4.962, 7.528, 5.977], [4.013, 3.562, 8.671], [2.963, 3.841, 3.348], [5.406, 4.235, 1.182], [5.863, 6.203, 8.357], [7.496, 2.217, 1.666], [0.312, 8.554, 7.542], [9.03, 7.329, 2.643], [3.179, 10.56, 1.02], [5.996, 0.385, 0.075], [0.486, 6.086, 3.358], [3.382, 2.52, 0.672], [4.923, 1.345, 3.126], [8.185, 9.352, 10.509], [2.135, 7.479, 1.247], [0.091, 9.079, 1.649], [1.449, 4.382, 5.877], [8.712, 5.614, 8.317], [10.084, 2.871, 7.634], [8.85, 0.249, 7.602], [7.966, 8.428, 7.196], [2.727, 8.582, 9.719], [3.746, 6.486, 3.79], [3.997, 5.981, 0.098], [0.427, 10.261, 9.768], [6.42, 3.339, 9.616], [5.863, 10.143, 5.414], [3.392, 0.316, 8.833], [5.362, 8.417, 0.682], [7.255, 6.557, 5.298], [0.236, 2.742, 1.717], [6.991, 3.443, 7.045], [1.046, 0.506, 7.177], [0.063, 2.25, 4.52], [5.957, 0.869, 7.989], [8.815, 1.464, 9.888], [1.039, 2.002, 9.882], [9.711, 6.957, 5.583], [3.391, 9.117, 7.043], [9.147, 4.519, 5.41], [3.031, 6.598, 8.196], [10.485, 9.595, 4.859]], "Sn": [[9.291, 2.373, 2.908], [10.382, 1.109, 8.582], [3.497, 8.536, 4.986], [4.491, 0.126, 6.809], [4.383, 9.793, 10.322], [7.99, 0.456, 0.771], [5.619, 5.151, 9.984], [2.149, 6.529, 10.121], [5.447, 5.885, 4.734], [0.541, 3.762, 10.697], [1.823, 9.662, 8.279]], "Zn": [[3.341, 4.313, 1.437], [9.415, 9.628, 6.489], [7.599, 3.304, 5.283], [2.085, 5.487, 4.309], [1.522, 2.67, 3.157], [3.019, 2.107, 9.568], [6.727, 8.479, 5.683], [6.62, 0.412, 3.867], [10.073, 8.846, 10.508], [9.516, 9.463, 3.086], [1.069, 0.445, 5.061]]}}, "run_times": ["r²SCAN response to a field in our DFT code, 4 runs (100 to 102 atoms): 28 to 35 s each on one H100."]}